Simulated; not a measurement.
{"formula": "Nd3BeCrS7", "space_group": "P6_3", "property": "band gap", "method": {"name": "HSE06, without phonons or spin–orbit coupling", "program": "our DFT code", "known_error": "In our tests on 44 magnetic insulators of 3d metals, HSE06 missed the measured gap, mostly an edge of absorption, by 0.7 eV on average, and was usually too wide."}, "notes": ["HSE06's band edges were sought on its k-mesh, at points where the ground state's bands lie at or near their edges, and where its own levels pointed to a narrower gap. So a place that symmetry doesn't fix is usually taken from those bands, and is only rough.", "Real 4f levels can lie within the gap, and absorb light below it.", "HSE06 can open a false gap in a magnetic chalcogenide, pnictide or intermetallic compound of V, Cr, Fe, Co or Ni that is really a metal, or make a real gap far too wide: in one of our tests three times the measured one.", "Coordinates of k are in the reciprocal axes of the conventional cell.", "The remaining notes are on the crystal's structure and ground state.", "Nd is calculated as trivalent, with its 4f electrons held in the core, so their moment and levels are left out. Its PAW file is pslibrary's, regenerated with an added f projector that was set by agreement with VASP.", "r²SCAN can choose the wrong magnetic order, or give one to a crystal that really has none."], "structure": {"cell": {"a": 9.897, "c": 6.065}, "sites": [["Nd", "6c", 0.1518, 0.3926, 0], ["Be", "2b", "1/3", "2/3", 0.4134], ["Cr", "2a", 0, 0, 0.3169], ["S", "2b", "1/3", "2/3", 0.76], ["S", "6c", 0.0873, 0.22, 0.5725], ["S", "6c", 0.1056, 0.5823, 0.2858]], "relaxed_in": "r²SCAN", "starting_structure": "a calculated one from the Materials Project"}, "values": {"band_gap_eV": 2.11, "gap_type": "indirect, but nearly direct", "valence_top_at": "Γ", "conduction_bottom_at": "near k = (0, 0, 0.05)", "least_direct_gap_eV": 2.12, "least_direct_gap_at": "Γ"}, "ground_state": {"method": "r²SCAN", "program": "our DFT code", "energy_above_hull_meV_per_atom": 32, "band_gap_eV": 1.47, "magnetic_order_without_4f_moments": "antiferromagnetic"}, "notes_on_the_results": {"notes": ["At their nearest, the two edges' k-points lie 0.05 Å⁻¹ apart."]}, "run_times": {"this_property": ["Our DFT code, HSE06 single point with band energies (24 atoms, 36 k-points, bands at 3 k-points, spin-polarised): 15 min on 16 vCPUs (AMD EPYC)."]}}